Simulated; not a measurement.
{"formula": "Hf3N4", "space_group": "I-43d", "property": "the elastic constants, and the bulk, shear and Young's moduli", "method": {"name": "small strains, starting from the crystal as relaxed in LDA", "program": "our DFT code", "run_in": "LDA", "as_run": ["Our DFT code strained the relaxed crystal, in LDA."], "in_general": "The cell is strained slightly along each independent direction, its atoms are relaxed, and the elastic constants are read from the stresses, in the ground state's own method and magnetic order. The moduli are Hill's means for a dense polycrystal at 0 K. They say how a perfect crystal gives at first, and nothing of when it yields or breaks. Our DFT code, VASP or ABINIT gives the forces and stresses, and our own scripts fit the constants to them. Outside our DFT code they also relax the atoms, and they correct VASP's stress for its cutoff."}, "notes": ["Our DFT code strained the relaxed crystal, in LDA."], "structure": {"cell": {"a": 6.596}, "sites": [["Hf", "12a", 0.375, 0, 0.25], ["N", "16c", 0.0706, 0.0706, 0.0706]], "relaxed_in": "LDA", "starting_structure": "a measured one from the Crystallography Open Database"}, "values": {"bulk_modulus_in_GPa": 276, "shear_modulus_in_GPa": 161, "Young's_modulus_in_GPa": 405}, "notes_on_the_results": {"notes": ["Elastic constants in GPa (atoms relaxed under strains of about 1%): C₁₁ = 501, C₁₂ = 163, C₄₄ = 157.", "A polycrystal, by Hill's mean: bulk modulus 276 GPa, shear modulus 161 GPa, Young's modulus 405 GPa, Poisson's ratio 0.26."]}, "run_times": {"this_calculation": ["Our DFT code, LDA relaxation in a fixed cell for the elastic constants, 3 runs (14 atoms, 5×5×5 k-mesh): from 8 s (1 step) to 21 s (4 steps) on 4 vCPUs (AMD EPYC), summing to 49 s."]}}